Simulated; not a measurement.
{"formula": "Fr2NaAu2", "space_group": "C2/c", "property": "Mössbauer parameters", "of": {"nucleus": "197Au"}, "method": {"name": "r²SCAN", "program": "dft", "known_error": "Those of linear gold(I) were 11 to 38% too small, and those of square-planar gold(III) up to 1.9 mm/s off, most of all where the measured one is near zero."}, "notes": ["Spin–orbit coupling is left out, which can move the gradients at and beside Au. In our tests it moved some heavy elements' by next to nothing, and Bi's in Bi₂Se₃ by over half.", "The line was fitted to shifts from −1.47 to +2.45 mm/s, so one outside that range may be further off.", "The remaining notes are on the crystal's structure and ground state.", "Nearly all the compounds of Fr from which the hull is built are copies of like elements' compounds, so a missing competing phase is likelier than usual."], "values": {"sites": {"Au": {"isomer_shift_mm_per_s": null, "quadrupole_splitting_mm_per_s": -1.67, "Vzz_1e21_V_per_m2": -14.8, "asymmetry": 0.62, "Vzz_axis": "towards a neighbouring Au"}}}, "structure": {"cell": {"a": 12.515, "b": 7.376, "c": 8.735, "beta": 101.31}, "sites": [["Fr", "8f", 0.1456, 0.1363, 0.1335], ["Na", "4e", 0, 0.5589, 0.25], ["Au", "8f", 0.1489, 0.3422, 0.5134]], "relaxed_in": "r²SCAN", "starting_structure": "a guess, made by putting other elements into another crystal's structure, with its cell estimated from like compounds, by learned potentials and a fit to DFT's volumes"}, "ground_state": {"method": "r²SCAN", "program": "dft", "energy_above_hull_meV_per_atom": 35, "magnetic_order": "none"}, "notes_on_the_results": {"notes": ["The parameters are for atoms at rest. Velocities are for the γ ray of 77.3 keV. The splitting has the sign of eQVzz, for the ground level's tabulated quadrupole moment Q of +547 mb (Stone, IAEA, INDC(NDS)-0833, 2021).", "At Au the isomer shift comes out as +6.98 mm/s.", "By Löwdin's projections in the DFT code, Au's d orbitals hold 9.92 electrons, and dxy + dx²−y² − (dxz + dyz)/2 − dz² is +0.01, with z along the axis of Vzz. These counts move charge from anions to cations, so they compare only between sites with like neighbours, and to about 0.03 electron. A positive imbalance makes Vzz more positive, but uneven p orbitals, which aren't counted, often outweigh it.", "The isomer shift is against a source in Pt, from the density at the nucleus by a straight line that is fitted to the measured shifts of 12 sites. It misses those by nearly a fifth of their range, so the shift isn't given as a value."]}, "run_times": {"this_property": ["r²SCAN single point with electric field gradients (10 atoms, 1,080 k-points): 53 s on 16 vCPUs (Intel Xeon).", "r²SCAN single point with electric field gradients on a coarser k-mesh as a check (10 atoms, 525 k-points): 49 s on 16 vCPUs (Intel Xeon).", "r²SCAN single point (10 atoms, 245 k-points): 16 s on 16 vCPUs (AMD EPYC).", "Together these used 31 vCPU-minutes."]}}